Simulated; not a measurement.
{"formula": "Ba(NH3)(BH4)2", "space_group": "Pnma", "property": "infrared spectrum", "method": {"name": "r²SCAN, from the harmonic vibrations at Γ and the Born charges", "program": "dft", "known_error": "In our tests of r²SCAN on 200 measured infrared and Raman lines of 41 crystals, half of the frequencies were within 1.6% and nine in ten within 7%, soft ones worst, but no intensity was compared with a measurement."}, "notes": ["By symmetry, the optical modes are 27Ag + 18B1g + 27B2g + 18B3g, seen in Raman spectra alone; 26B1u + 17B2u + 26B3u, seen in infrared spectra alone; and 18Au, seen in neither.", "Only a few kinds of bond are examined in naming a mode's motion, so it may also stretch others.", "The lines are at their harmonic, transverse frequencies. Stability away from Γ wasn't calculated. Intensities are areas, averaged over directions and for a mole of the formula as it's written. A relative one has the largest as 100, and is null where symmetry forbids the line. Brackets give the direction of the field that is absorbed. Only the main shares of the kinetic energy are given.", "Harmonic stretches of bonds to H lie several per cent above the real ones.", "The remaining notes are on the crystal's structure and ground state.", "The gap in r²SCAN is typically 20 to 30% too narrow, by our tests."], "caution": "The crystal's structure or ground state is in some doubt; see the notes after the results.", "structure": {"cell": {"a": 12.733, "b": 5.007, "c": 9.178}, "sites": [["Ba", "4c", 0.1598, 0.25, 0.073], ["B", "4c", 0.228, 0.25, 0.3921], ["B", "4c", 0.4737, 0.25, 0.6603], ["N", "4c", 0.3813, 0.25, 0.0568], ["H", "4c", 0.1334, 0.25, 0.3718], ["H", "4c", 0.244, 0.25, 0.5233], ["H", "4c", 0.3921, 0.25, 0.7296], ["H", "4c", 0.4032, 0.25, 0.9504], ["H", "4c", 0.4503, 0.25, 0.5306], ["H", "8d", 0.0248, 0.0498, 0.8136], ["H", "8d", 0.0852, 0.5877, 0.6039], ["H", "8d", 0.2328, 0.5518, 0.835]], "relaxed_in": "r²SCAN", "starting_structure": "a measured one from the Crystallography Open Database"}, "values": {"infrared_active_lines": 69, "strongest_line_cm-1": 2347, "its_intensity_km_per_mol": 616, "total_intensity_km_per_mol": 4420, "highest_polar_longitudinal_frequency_cm-1": 3574, "lines": [{"frequency_cm-1": 38, "symmetry": "Ag", "relative_intensity": null, "raman_active": true, "kinetic_energy": "Ba 83%"}, {"frequency_cm-1": 44, "symmetry": "B3g", "relative_intensity": null, "raman_active": true, "kinetic_energy": "Ba 82%"}, {"frequency_cm-1": 47, "symmetry": "Au", "relative_intensity": null, "raman_active": false, "kinetic_energy": "Ba 88%"}, {"frequency_cm-1": 49, "symmetry": "B1u (∥ c)", "relative_intensity": 0, "raman_active": false, "kinetic_energy": "Ba 82%"}, {"frequency_cm-1": 54, "symmetry": "B1g", "relative_intensity": null, "raman_active": true, "kinetic_energy": "Ba 82%"}, {"frequency_cm-1": 73, "symmetry": "B3u (∥ a)", "relative_intensity": 0, "raman_active": false, "kinetic_energy": "Ba 81%"}, {"frequency_cm-1": 75, "symmetry": "B2g", "relative_intensity": null, "raman_active": true, "kinetic_energy": "Ba 81%"}, {"frequency_cm-1": 80, "symmetry": "Ag", "relative_intensity": null, "raman_active": true, "kinetic_energy": "Ba 86%"}, {"frequency_cm-1": 81, "symmetry": "B2g", "relative_intensity": null, "raman_active": true, "kinetic_energy": "Ba 98%"}, {"frequency_cm-1": 93, "symmetry": "Au", "relative_intensity": null, "raman_active": false, "kinetic_energy": "N 56%, H 32%", "motion": "shifts NH₃ groups"}, {"frequency_cm-1": 95, "symmetry": "B1g", "relative_intensity": null, "raman_active": true, "kinetic_energy": "N 44%, H 36%, Ba 15%", "motion": "shifts NH₃ groups"}, {"frequency_cm-1": 97, "symmetry": "B3g", "relative_intensity": null, "raman_active": true, "kinetic_energy": "H 49%, N 40%"}, {"frequency_cm-1": 99, "symmetry": "B2u (∥ b)", "relative_intensity": 2, "raman_active": false, "kinetic_energy": "N 44%, H 41%", "motion": "shifts NH₃ groups"}, {"frequency_cm-1": 109, "symmetry": "Ag", "relative_intensity": null, "raman_active": true, "kinetic_energy": "N 51%, H 24%", "motion": "shifts NH₃ groups"}, {"frequency_cm-1": 114, "symmetry": "B3g", "relative_intensity": null, "raman_active": true, "kinetic_energy": "H 73%, N 19%", "motion": "turns NH₃ groups"}, {"frequency_cm-1": 115, "symmetry": "B1g", "relative_intensity": null, "raman_active": true, "kinetic_energy": "H 83%", "motion": "turns NH₃ groups"}, {"frequency_cm-1": 116, "symmetry": "Au", "relative_intensity": null, "raman_active": false, "kinetic_energy": "H 90%", "motion": "turns NH₃ groups"}, {"frequency_cm-1": 117, "symmetry": "B2u (∥ b)", "relative_intensity": 0, "raman_active": false, "kinetic_energy": "H 80%", "motion": "turns NH₃ groups"}, {"frequency_cm-1": 125, "symmetry": "B2g", "relative_intensity": null, "raman_active": true, "kinetic_energy": "N 69%, H 28%", "motion": "shifts NH₃ groups"}, {"frequency_cm-1": 130, "symmetry": "B1u (∥ c)", "relative_intensity": 1, "raman_active": false, "kinetic_energy": "N 54%, H 19%, Ba 17%", "motion": "shifts NH₃ groups"}, {"frequency_cm-1": 134, "symmetry": "B3u (∥ a)", "relative_intensity": 4, "raman_active": false, "kinetic_energy": "N 48%, H 20%, B 19%", "motion": "shifts NH₃ groups"}, {"frequency_cm-1": 140, "symmetry": "B3u (∥ a)", "relative_intensity": 22, "raman_active": false, "kinetic_energy": "B 48%, H 27%, N 15%", "motion": "shifts BH₄ groups"}, {"frequency_cm-1": 150, "symmetry": "B1u (∥ c)", "relative_intensity": 8, "raman_active": false, "kinetic_energy": "B 68%, H 26%", "motion": "shifts BH₄ groups"}, {"frequency_cm-1": 169, "symmetry": "B2u (∥ b)", "relative_intensity": 28, "raman_active": false, "kinetic_energy": "B 58%, H 33%", "motion": "shifts BH₄ groups"}, {"frequency_cm-1": 169, "symmetry": "Au", "relative_intensity": null, "raman_active": false, "kinetic_energy": "B 57%, H 35%", "motion": "shifts BH₄ groups"}, {"frequency_cm-1": 180, "symmetry": "Ag", "relative_intensity": null, "raman_active": true, "kinetic_energy": "B 54%, H 28%, N 18%", "motion": "shifts BH₄ groups"}, {"frequency_cm-1": 180, "symmetry": "B2g", "relative_intensity": null, "raman_active": true, "kinetic_energy": "B 66%, H 29%", "motion": "shifts BH₄ groups"}, {"frequency_cm-1": 181, "symmetry": "B3u (∥ a)", "relative_intensity": 6, "raman_active": false, "kinetic_energy": "B 57%, H 24%", "motion": "shifts BH₄ groups"}, {"frequency_cm-1": 188, "symmetry": "Ag", "relative_intensity": null, "raman_active": true, "kinetic_energy": "B 67%, H 29%", "motion": "shifts BH₄ groups"}, {"frequency_cm-1": 189, "symmetry": "B1u (∥ c)", "relative_intensity": 10, "raman_active": false, "kinetic_energy": "B 54%, H 28%", "motion": "shifts BH₄ groups"}, {"frequency_cm-1": 197, "symmetry": "B2g", "relative_intensity": null, "raman_active": true, "kinetic_energy": "B 61%, H 23%", "motion": "shifts BH₄ groups"}, {"frequency_cm-1": 202, "symmetry": "B2u (∥ b)", "relative_intensity": 15, "raman_active": false, "kinetic_energy": "H 48%, B 43%", "motion": "shifts BH₄ groups"}, {"frequency_cm-1": 204, "symmetry": "B1g", "relative_intensity": null, "raman_active": true, "kinetic_energy": "H 46%, B 46%", "motion": "shifts BH₄ groups"}, {"frequency_cm-1": 204, "symmetry": "B3g", "relative_intensity": null, "raman_active": true, "kinetic_energy": "B 58%, H 31%", "motion": "shifts BH₄ groups"}, {"frequency_cm-1": 208, "symmetry": "Au", "relative_intensity": null, "raman_active": false, "kinetic_energy": "B 53%, H 41%", "motion": "shifts BH₄ groups"}, {"frequency_cm-1": 209, "symmetry": "B3u (∥ a)", "relative_intensity": 3, "raman_active": false, "kinetic_energy": "B 71%, H 25%", "motion": "shifts BH₄ groups"}, {"frequency_cm-1": 213, "symmetry": "B1g", "relative_intensity": null, "raman_active": true, "kinetic_energy": "B 52%, H 47%", "motion": "shifts BH₄ groups"}, {"frequency_cm-1": 214, "symmetry": "B3g", "relative_intensity": null, "raman_active": true, "kinetic_energy": "H 69%, B 30%", "motion": "turns BH₄ groups"}, {"frequency_cm-1": 220, "symmetry": "Ag", "relative_intensity": null, "raman_active": true, "kinetic_energy": "B 42%, N 29%, H 22%", "motion": "shifts BH₄ groups"}, {"frequency_cm-1": 224, "symmetry": "B2g", "relative_intensity": null, "raman_active": true, "kinetic_energy": "B 36%, N 34%, H 24%"}, {"frequency_cm-1": 225, "symmetry": "B1u (∥ c)", "relative_intensity": 2, "raman_active": false, "kinetic_energy": "N 53%, B 23%, H 21%", "motion": "shifts NH₃ groups"}, {"frequency_cm-1": 227, "symmetry": "B3u (∥ a)", "relative_intensity": 2, "raman_active": false, "kinetic_energy": "N 71%, H 17%", "motion": "shifts NH₃ groups"}, {"frequency_cm-1": 232, "symmetry": "Ag", "relative_intensity": null, "raman_active": true, "kinetic_energy": "B 43%, N 28%, H 23%", "motion": "shifts BH₄ groups"}, {"frequency_cm-1": 234, "symmetry": "B1u (∥ c)", "relative_intensity": 23, "raman_active": false, "kinetic_energy": "B 49%, H 24%, N 19%", "motion": "shifts BH₄ groups"}, {"frequency_cm-1": 245, "symmetry": "B2g", "relative_intensity": null, "raman_active": true, "kinetic_energy": "B 47%, N 23%, H 23%", "motion": "shifts BH₄ groups"}, {"frequency_cm-1": 247, "symmetry": "B1g", "relative_intensity": null, "raman_active": true, "kinetic_energy": "H 77%, B 22%", "motion": "turns BH₄ groups"}, {"frequency_cm-1": 248, "symmetry": "Au", "relative_intensity": null, "raman_active": false, "kinetic_energy": "H 79%, B 19%", "motion": "turns BH₄ groups"}, {"frequency_cm-1": 248, "symmetry": "B1u (∥ c)", "relative_intensity": 2, "raman_active": false, "kinetic_energy": "B 64%, H 26%", "motion": "shifts BH₄ groups"}, {"frequency_cm-1": 252, "symmetry": "B3g", "relative_intensity": null, "raman_active": true, "kinetic_energy": "H 68%, B 31%", "motion": "turns BH₄ groups"}, {"frequency_cm-1": 253, "symmetry": "B2u (∥ b)", "relative_intensity": 1, "raman_active": false, "kinetic_energy": "H 76%, B 24%", "motion": "turns BH₄ groups"}, {"frequency_cm-1": 255, "symmetry": "Ag", "relative_intensity": null, "raman_active": true, "kinetic_energy": "B 56%, H 24%, N 17%", "motion": "shifts BH₄ groups"}, {"frequency_cm-1": 283, "symmetry": "B2g", "relative_intensity": null, "raman_active": true, "kinetic_energy": "B 64%, H 25%", "motion": "shifts BH₄ groups"}, {"frequency_cm-1": 283, "symmetry": "B3u (∥ a)", "relative_intensity": 0, "raman_active": false, "kinetic_energy": "B 69%, H 29%", "motion": "shifts BH₄ groups"}, {"frequency_cm-1": 304, "symmetry": "B1g", "relative_intensity": null, "raman_active": true, "kinetic_energy": "H 98%", "motion": "turns BH₄ groups"}, {"frequency_cm-1": 306, "symmetry": "B3g", "relative_intensity": null, "raman_active": true, "kinetic_energy": "H 99%", "motion": "turns BH₄ groups"}, {"frequency_cm-1": 306, "symmetry": "Au", "relative_intensity": null, "raman_active": false, "kinetic_energy": "H 99%", "motion": "turns BH₄ groups"}, {"frequency_cm-1": 308, "symmetry": "B2u (∥ b)", "relative_intensity": 0, "raman_active": false, "kinetic_energy": "H 97%", "motion": "turns BH₄ groups"}, {"frequency_cm-1": 324, "symmetry": "B3g", "relative_intensity": null, "raman_active": true, "kinetic_energy": "H 84%, B 15%", "motion": "turns BH₄ groups"}, {"frequency_cm-1": 327, "symmetry": "B1g", "relative_intensity": null, "raman_active": true, "kinetic_energy": "H 84%, B 15%", "motion": "turns BH₄ groups"}, {"frequency_cm-1": 370, "symmetry": "B2g", "relative_intensity": null, "raman_active": true, "kinetic_energy": "H 88%", "motion": "turns BH₄ groups"}, {"frequency_cm-1": 372, "symmetry": "Ag", "relative_intensity": null, "raman_active": true, "kinetic_energy": "H 88%", "motion": "turns BH₄ groups"}, {"frequency_cm-1": 377, "symmetry": "Au", "relative_intensity": null, "raman_active": false, "kinetic_energy": "H 98%", "motion": "turns BH₄ groups"}, {"frequency_cm-1": 377, "symmetry": "B2u (∥ b)", "relative_intensity": 1, "raman_active": false, "kinetic_energy": "H 98%", "motion": "turns BH₄ groups"}, {"frequency_cm-1": 379, "symmetry": "B3u (∥ a)", "relative_intensity": 1, "raman_active": false, "kinetic_energy": "H 91%", "motion": "turns BH₄ groups"}, {"frequency_cm-1": 380, "symmetry": "B1u (∥ c)", "relative_intensity": 0, "raman_active": false, "kinetic_energy": "H 90%", "motion": "turns BH₄ groups"}, {"frequency_cm-1": 420, "symmetry": "Au", "relative_intensity": null, "raman_active": false, "kinetic_energy": "H 89%", "motion": "turns NH₃ groups"}, {"frequency_cm-1": 422, "symmetry": "B2u (∥ b)", "relative_intensity": 11, "raman_active": false, "kinetic_energy": "H 88%", "motion": "turns NH₃ groups"}, {"frequency_cm-1": 423, "symmetry": "B3u (∥ a)", "relative_intensity": 0, "raman_active": false, "kinetic_energy": "H 96%", "motion": "turns BH₄ groups"}, {"frequency_cm-1": 424, "symmetry": "B2g", "relative_intensity": null, "raman_active": true, "kinetic_energy": "H 94%", "motion": "turns BH₄ groups"}, {"frequency_cm-1": 424, "symmetry": "B1g", "relative_intensity": null, "raman_active": true, "kinetic_energy": "H 88%", "motion": "turns NH₃ groups"}, {"frequency_cm-1": 425, "symmetry": "Ag", "relative_intensity": null, "raman_active": true, "kinetic_energy": "H 95%", "motion": "turns BH₄ groups"}, {"frequency_cm-1": 426, "symmetry": "B1u (∥ c)", "relative_intensity": 0, "raman_active": false, "kinetic_energy": "H 96%", "motion": "turns BH₄ groups"}, {"frequency_cm-1": 426, "symmetry": "B3g", "relative_intensity": null, "raman_active": true, "kinetic_energy": "H 88%", "motion": "turns NH₃ groups"}, {"frequency_cm-1": 452, "symmetry": "Ag", "relative_intensity": null, "raman_active": true, "kinetic_energy": "H 90%", "motion": "turns NH₃ groups"}, {"frequency_cm-1": 471, "symmetry": "B2g", "relative_intensity": null, "raman_active": true, "kinetic_energy": "H 90%", "motion": "turns NH₃ groups"}, {"frequency_cm-1": 474, "symmetry": "B1u (∥ c)", "relative_intensity": 18, "raman_active": false, "kinetic_energy": "H 90%", "motion": "turns NH₃ groups"}, {"frequency_cm-1": 487, "symmetry": "Au", "relative_intensity": null, "raman_active": false, "kinetic_energy": "H 98%", "motion": "turns BH₄ groups"}, {"frequency_cm-1": 488, "symmetry": "B1g", "relative_intensity": null, "raman_active": true, "kinetic_energy": "H 98%", "motion": "turns BH₄ groups"}, {"frequency_cm-1": 488, "symmetry": "B2u (∥ b)", "relative_intensity": 0, "raman_active": false, "kinetic_energy": "H 99%", "motion": "turns BH₄ groups"}, {"frequency_cm-1": 488, "symmetry": "B3g", "relative_intensity": null, "raman_active": true, "kinetic_energy": "H 99%", "motion": "turns BH₄ groups"}, {"frequency_cm-1": 489, "symmetry": "B3u (∥ a)", "relative_intensity": 0, "raman_active": false, "kinetic_energy": "H 91%", "motion": "turns NH₃ groups"}, {"frequency_cm-1": 1074, "symmetry": "B3u (∥ a)", "relative_intensity": 8, "raman_active": false, "kinetic_energy": "H 84%, B 16%", "motion": "bends BH₄ groups"}, {"frequency_cm-1": 1074, "symmetry": "Ag", "relative_intensity": null, "raman_active": true, "kinetic_energy": "H 84%, B 16%", "motion": "bends BH₄ groups"}, {"frequency_cm-1": 1075, "symmetry": "B1u (∥ c)", "relative_intensity": 0, "raman_active": false, "kinetic_energy": "H 84%, B 16%", "motion": "bends BH₄ groups"}, {"frequency_cm-1": 1075, "symmetry": "B2g", "relative_intensity": null, "raman_active": true, "kinetic_energy": "H 85%, B 15%", "motion": "bends BH₄ groups"}, {"frequency_cm-1": 1108, "symmetry": "Ag", "relative_intensity": null, "raman_active": true, "kinetic_energy": "H 85%", "motion": "bends BH₄ groups"}, {"frequency_cm-1": 1109, "symmetry": "B2g", "relative_intensity": null, "raman_active": true, "kinetic_energy": "H 85%", "motion": "bends BH₄ groups"}, {"frequency_cm-1": 1109, "symmetry": "B1u (∥ c)", "relative_intensity": 7, "raman_active": false, "kinetic_energy": "H 84%, B 16%", "motion": "bends BH₄ groups"}, {"frequency_cm-1": 1110, "symmetry": "B3u (∥ a)", "relative_intensity": 0, "raman_active": false, "kinetic_energy": "H 84%, B 16%", "motion": "bends BH₄ groups"}, {"frequency_cm-1": 1115, "symmetry": "B2u (∥ b)", "relative_intensity": 25, "raman_active": false, "kinetic_energy": "H 84%, B 16%", "motion": "bends BH₄ groups"}, {"frequency_cm-1": 1116, "symmetry": "B1g", "relative_intensity": null, "raman_active": true, "kinetic_energy": "H 84%, B 16%", "motion": "bends BH₄ groups"}, {"frequency_cm-1": 1116, "symmetry": "Au", "relative_intensity": null, "raman_active": false, "kinetic_energy": "H 84%, B 16%", "motion": "bends BH₄ groups"}, {"frequency_cm-1": 1116, "symmetry": "B3g", "relative_intensity": null, "raman_active": true, "kinetic_energy": "H 84%, B 16%", "motion": "bends BH₄ groups"}, {"frequency_cm-1": 1125, "symmetry": "Au", "relative_intensity": null, "raman_active": false, "kinetic_energy": "H 83%, B 17%", "motion": "bends BH₄ groups"}, {"frequency_cm-1": 1126, "symmetry": "B2u (∥ b)", "relative_intensity": 4, "raman_active": false, "kinetic_energy": "H 84%, B 16%", "motion": "bends BH₄ groups"}, {"frequency_cm-1": 1126, "symmetry": "B3g", "relative_intensity": null, "raman_active": true, "kinetic_energy": "H 84%, B 16%", "motion": "bends BH₄ groups"}, {"frequency_cm-1": 1127, "symmetry": "B1g", "relative_intensity": null, "raman_active": true, "kinetic_energy": "H 84%, B 16%", "motion": "bends BH₄ groups"}, {"frequency_cm-1": 1128, "symmetry": "Ag", "relative_intensity": null, "raman_active": true, "kinetic_energy": "H 85%", "motion": "bends BH₄ groups"}, {"frequency_cm-1": 1128, "symmetry": "B2g", "relative_intensity": null, "raman_active": true, "kinetic_energy": "H 85%, B 15%", "motion": "bends BH₄ groups"}, {"frequency_cm-1": 1132, "symmetry": "B1u (∥ c)", "relative_intensity": 0, "raman_active": false, "kinetic_energy": "H 85%", "motion": "bends BH₄ groups"}, {"frequency_cm-1": 1132, "symmetry": "B3u (∥ a)", "relative_intensity": 1, "raman_active": false, "kinetic_energy": "H 85%", "motion": "bends BH₄ groups"}, {"frequency_cm-1": 1146, "symmetry": "B3u (∥ a)", "relative_intensity": 42, "raman_active": false, "kinetic_energy": "H 85%", "motion": "bends NH₃ groups"}, {"frequency_cm-1": 1162, "symmetry": "B1u (∥ c)", "relative_intensity": 0, "raman_active": false, "kinetic_energy": "H 86%", "motion": "bends NH₃ groups"}, {"frequency_cm-1": 1167, "symmetry": "B2g", "relative_intensity": null, "raman_active": true, "kinetic_energy": "H 85%", "motion": "bends NH₃ groups"}, {"frequency_cm-1": 1167, "symmetry": "Ag", "relative_intensity": null, "raman_active": true, "kinetic_energy": "H 85%", "motion": "bends NH₃ groups"}, {"frequency_cm-1": 1172, "symmetry": "B1u (∥ c)", "relative_intensity": 22, "raman_active": false, "kinetic_energy": "H 84%, B 16%", "motion": "bends BH₄ groups"}, {"frequency_cm-1": 1176, "symmetry": "Ag", "relative_intensity": null, "raman_active": true, "kinetic_energy": "H 85%", "motion": "bends BH₄ groups"}, {"frequency_cm-1": 1181, "symmetry": "B3u (∥ a)", "relative_intensity": 3, "raman_active": false, "kinetic_energy": "H 86%", "motion": "bends BH₄ groups"}, {"frequency_cm-1": 1183, "symmetry": "B2g", "relative_intensity": null, "raman_active": true, "kinetic_energy": "H 85%", "motion": "bends BH₄ groups"}, {"frequency_cm-1": 1234, "symmetry": "B3u (∥ a)", "relative_intensity": 0, "raman_active": false, "kinetic_energy": "H 100%", "motion": "bends BH₄ groups"}, {"frequency_cm-1": 1235, "symmetry": "B2g", "relative_intensity": null, "raman_active": true, "kinetic_energy": "H 100%", "motion": "bends BH₄ groups"}, {"frequency_cm-1": 1235, "symmetry": "Ag", "relative_intensity": null, "raman_active": true, "kinetic_energy": "H 100%", "motion": "bends BH₄ groups"}, {"frequency_cm-1": 1236, "symmetry": "B1u (∥ c)", "relative_intensity": 0, "raman_active": false, "kinetic_energy": "H 100%", "motion": "bends BH₄ groups"}, {"frequency_cm-1": 1253, "symmetry": "B2u (∥ b)", "relative_intensity": 2, "raman_active": false, "kinetic_energy": "H 100%", "motion": "bends BH₄ groups"}, {"frequency_cm-1": 1254, "symmetry": "Au", "relative_intensity": null, "raman_active": false, "kinetic_energy": "H 100%", "motion": "bends BH₄ groups"}, {"frequency_cm-1": 1266, "symmetry": "B1g", "relative_intensity": null, "raman_active": true, "kinetic_energy": "H 100%", "motion": "bends BH₄ groups"}, {"frequency_cm-1": 1267, "symmetry": "B3g", "relative_intensity": null, "raman_active": true, "kinetic_energy": "H 100%", "motion": "bends BH₄ groups"}, {"frequency_cm-1": 1272, "symmetry": "Au", "relative_intensity": null, "raman_active": false, "kinetic_energy": "H 100%", "motion": "bends BH₄ groups"}, {"frequency_cm-1": 1273, "symmetry": "B2u (∥ b)", "relative_intensity": 4, "raman_active": false, "kinetic_energy": "H 100%", "motion": "bends BH₄ groups"}, {"frequency_cm-1": 1273, "symmetry": "B1g", "relative_intensity": null, "raman_active": true, "kinetic_energy": "H 100%", "motion": "bends BH₄ groups"}, {"frequency_cm-1": 1273, "symmetry": "B3g", "relative_intensity": null, "raman_active": true, "kinetic_energy": "H 100%", "motion": "bends BH₄ groups"}, {"frequency_cm-1": 1274, "symmetry": "B3u (∥ a)", "relative_intensity": 3, "raman_active": false, "kinetic_energy": "H 99%", "motion": "bends BH₄ groups"}, {"frequency_cm-1": 1274, "symmetry": "B1u (∥ c)", "relative_intensity": 0, "raman_active": false, "kinetic_energy": "H 99%", "motion": "bends BH₄ groups"}, {"frequency_cm-1": 1278, "symmetry": "Ag", "relative_intensity": null, "raman_active": true, "kinetic_energy": "H 99%", "motion": "bends BH₄ groups"}, {"frequency_cm-1": 1279, "symmetry": "B2g", "relative_intensity": null, "raman_active": true, "kinetic_energy": "H 99%", "motion": "bends BH₄ groups"}, {"frequency_cm-1": 1626, "symmetry": "B2u (∥ b)", "relative_intensity": 6, "raman_active": false, "kinetic_energy": "H 94%", "motion": "bends NH₃ groups"}, {"frequency_cm-1": 1626, "symmetry": "Au", "relative_intensity": null, "raman_active": false, "kinetic_energy": "H 94%", "motion": "bends NH₃ groups"}, {"frequency_cm-1": 1642, "symmetry": "B1u (∥ c)", "relative_intensity": 14, "raman_active": false, "kinetic_energy": "H 94%", "motion": "bends NH₃ groups"}, {"frequency_cm-1": 1642, "symmetry": "B3u (∥ a)", "relative_intensity": 4, "raman_active": false, "kinetic_energy": "H 94%", "motion": "bends NH₃ groups"}, {"frequency_cm-1": 1642, "symmetry": "B3g", "relative_intensity": null, "raman_active": true, "kinetic_energy": "H 95%", "motion": "bends NH₃ groups"}, {"frequency_cm-1": 1643, "symmetry": "B1g", "relative_intensity": null, "raman_active": true, "kinetic_energy": "H 95%", "motion": "bends NH₃ groups"}, {"frequency_cm-1": 1651, "symmetry": "Ag", "relative_intensity": null, "raman_active": true, "kinetic_energy": "H 94%", "motion": "bends NH₃ groups"}, {"frequency_cm-1": 1653, "symmetry": "B2g", "relative_intensity": null, "raman_active": true, "kinetic_energy": "H 94%", "motion": "bends NH₃ groups"}, {"frequency_cm-1": 2333, "symmetry": "B1u (∥ c)", "relative_intensity": 2, "raman_active": false, "kinetic_energy": "H 99%", "motion": "stretches B–H"}, {"frequency_cm-1": 2333, "symmetry": "Ag", "relative_intensity": null, "raman_active": true, "kinetic_energy": "H 99%", "motion": "stretches B–H"}, {"frequency_cm-1": 2335, "symmetry": "B3u (∥ a)", "relative_intensity": 7, "raman_active": false, "kinetic_energy": "H 99%", "motion": "stretches B–H"}, {"frequency_cm-1": 2336, "symmetry": "B2g", "relative_intensity": null, "raman_active": true, "kinetic_energy": "H 99%", "motion": "stretches B–H"}, {"frequency_cm-1": 2347, "symmetry": "B1u (∥ c)", "relative_intensity": 21, "raman_active": false, "kinetic_energy": "H 97%", "motion": "stretches B–H"}, {"frequency_cm-1": 2347, "symmetry": "Au", "relative_intensity": null, "raman_active": false, "kinetic_energy": "H 91%", "motion": "stretches B–H antisymmetrically"}, {"frequency_cm-1": 2347, "symmetry": "B1g", "relative_intensity": null, "raman_active": true, "kinetic_energy": "H 91%", "motion": "stretches B–H antisymmetrically"}, {"frequency_cm-1": 2347, "symmetry": "B2u (∥ b)", "relative_intensity": 100, "raman_active": false, "kinetic_energy": "H 91%", "motion": "stretches B–H antisymmetrically"}, {"frequency_cm-1": 2348, "symmetry": "B3g", "relative_intensity": null, "raman_active": true, "kinetic_energy": "H 91%", "motion": "stretches B–H antisymmetrically"}, {"frequency_cm-1": 2348, "symmetry": "B3u (∥ a)", "relative_intensity": 0, "raman_active": false, "kinetic_energy": "H 97%", "motion": "stretches B–H"}, {"frequency_cm-1": 2349, "symmetry": "Ag", "relative_intensity": null, "raman_active": true, "kinetic_energy": "H 96%", "motion": "stretches B–H"}, {"frequency_cm-1": 2350, "symmetry": "B2g", "relative_intensity": null, "raman_active": true, "kinetic_energy": "H 96%", "motion": "stretches B–H"}, {"frequency_cm-1": 2387, "symmetry": "Ag", "relative_intensity": null, "raman_active": true, "kinetic_energy": "H 93%", "motion": "stretches B–H"}, {"frequency_cm-1": 2389, "symmetry": "B2g", "relative_intensity": null, "raman_active": true, "kinetic_energy": "H 94%", "motion": "stretches B–H"}, {"frequency_cm-1": 2390, "symmetry": "B1u (∥ c)", "relative_intensity": 45, "raman_active": false, "kinetic_energy": "H 91%", "motion": "stretches B–H antisymmetrically"}, {"frequency_cm-1": 2392, "symmetry": "Ag", "relative_intensity": null, "raman_active": true, "kinetic_energy": "H 93%", "motion": "stretches B–H"}, {"frequency_cm-1": 2396, "symmetry": "B3u (∥ a)", "relative_intensity": 0, "raman_active": false, "kinetic_energy": "H 92%", "motion": "stretches B–H antisymmetrically"}, {"frequency_cm-1": 2397, "symmetry": "B1u (∥ c)", "relative_intensity": 44, "raman_active": false, "kinetic_energy": "H 93%", "motion": "stretches B–H"}, {"frequency_cm-1": 2398, "symmetry": "B2g", "relative_intensity": null, "raman_active": true, "kinetic_energy": "H 91%", "motion": "stretches B–H antisymmetrically"}, {"frequency_cm-1": 2404, "symmetry": "B3u (∥ a)", "relative_intensity": 7, "raman_active": false, "kinetic_energy": "H 92%", "motion": "stretches B–H antisymmetrically"}, {"frequency_cm-1": 2409, "symmetry": "Ag", "relative_intensity": null, "raman_active": true, "kinetic_energy": "H 91%", "motion": "stretches B–H antisymmetrically"}, {"frequency_cm-1": 2409, "symmetry": "B3u (∥ a)", "relative_intensity": 64, "raman_active": false, "kinetic_energy": "H 91%", "motion": "stretches B–H antisymmetrically"}, {"frequency_cm-1": 2410, "symmetry": "B1u (∥ c)", "relative_intensity": 1, "raman_active": false, "kinetic_energy": "H 91%", "motion": "stretches B–H antisymmetrically"}, {"frequency_cm-1": 2417, "symmetry": "B2g", "relative_intensity": null, "raman_active": true, "kinetic_energy": "H 91%", "motion": "stretches B–H antisymmetrically"}, {"frequency_cm-1": 2430, "symmetry": "B1g", "relative_intensity": null, "raman_active": true, "kinetic_energy": "H 90%", "motion": "stretches B–H antisymmetrically"}, {"frequency_cm-1": 2430, "symmetry": "B3g", "relative_intensity": null, "raman_active": true, "kinetic_energy": "H 90%", "motion": "stretches B–H antisymmetrically"}, {"frequency_cm-1": 2430, "symmetry": "Au", "relative_intensity": null, "raman_active": false, "kinetic_energy": "H 90%", "motion": "stretches B–H antisymmetrically"}, {"frequency_cm-1": 2431, "symmetry": "B2u (∥ b)", "relative_intensity": 54, "raman_active": false, "kinetic_energy": "H 90%", "motion": "stretches B–H antisymmetrically"}, {"frequency_cm-1": 2438, "symmetry": "Ag", "relative_intensity": null, "raman_active": true, "kinetic_energy": "H 90%", "motion": "stretches B–H antisymmetrically"}, {"frequency_cm-1": 2441, "symmetry": "B2g", "relative_intensity": null, "raman_active": true, "kinetic_energy": "H 90%", "motion": "stretches B–H antisymmetrically"}, {"frequency_cm-1": 2441, "symmetry": "B3u (∥ a)", "relative_intensity": 28, "raman_active": false, "kinetic_energy": "H 90%", "motion": "stretches B–H antisymmetrically"}, {"frequency_cm-1": 2448, "symmetry": "B1u (∥ c)", "relative_intensity": 2, "raman_active": false, "kinetic_energy": "H 90%", "motion": "stretches B–H antisymmetrically"}, {"frequency_cm-1": 3446, "symmetry": "B3u (∥ a)", "relative_intensity": 2, "raman_active": false, "kinetic_energy": "H 98%", "motion": "stretches N–H symmetrically"}, {"frequency_cm-1": 3446, "symmetry": "B1u (∥ c)", "relative_intensity": 1, "raman_active": false, "kinetic_energy": "H 98%", "motion": "stretches N–H symmetrically"}, {"frequency_cm-1": 3448, "symmetry": "Ag", "relative_intensity": null, "raman_active": true, "kinetic_energy": "H 98%", "motion": "stretches N–H symmetrically"}, {"frequency_cm-1": 3448, "symmetry": "B2g", "relative_intensity": null, "raman_active": true, "kinetic_energy": "H 98%", "motion": "stretches N–H symmetrically"}, {"frequency_cm-1": 3561, "symmetry": "Ag", "relative_intensity": null, "raman_active": true, "kinetic_energy": "H 92%", "motion": "stretches N–H antisymmetrically"}, {"frequency_cm-1": 3561, "symmetry": "B2g", "relative_intensity": null, "raman_active": true, "kinetic_energy": "H 92%", "motion": "stretches N–H antisymmetrically"}, {"frequency_cm-1": 3563, "symmetry": "B3u (∥ a)", "relative_intensity": 0, "raman_active": false, "kinetic_energy": "H 92%", "motion": "stretches N–H antisymmetrically"}, {"frequency_cm-1": 3563, "symmetry": "B1u (∥ c)", "relative_intensity": 24, "raman_active": false, "kinetic_energy": "H 92%", "motion": "stretches N–H antisymmetrically"}, {"frequency_cm-1": 3573, "symmetry": "B1g", "relative_intensity": null, "raman_active": true, "kinetic_energy": "H 92%", "motion": "stretches N–H antisymmetrically"}, {"frequency_cm-1": 3573, "symmetry": "B3g", "relative_intensity": null, "raman_active": true, "kinetic_energy": "H 92%", "motion": "stretches N–H antisymmetrically"}, {"frequency_cm-1": 3573, "symmetry": "Au", "relative_intensity": null, "raman_active": false, "kinetic_energy": "H 92%", "motion": "stretches N–H antisymmetrically"}, {"frequency_cm-1": 3573, "symmetry": "B2u (∥ b)", "relative_intensity": 6, "raman_active": false, "kinetic_energy": "H 92%", "motion": "stretches N–H antisymmetrically"}]}, "ground_state": {"method": "r²SCAN", "program": "dft", "energy_above_hull_meV_per_atom": 0, "magnetic_order": "none"}, "notes_on_the_results": {"notes": ["The Born charges, as means over directions and each element's atoms, are 2.50 for Ba, 0.09 for B, −0.78 for N and −0.17 for H. A line's dipole needn't follow from the mean Born charges, since their principal values run from −1.07 to −0.56 for N and from −0.67 to 0.38 for H.", "The remaining notes are on the crystal's structure and ground state.", "Its volume ends 5% smaller than in the measured structure from which it began, which is beyond the usual error.", "The crystal's relaxation began in space group P2_12_12_1 with 60 atoms in the primitive cell, and ended within 0.03 Å of the higher symmetry of space group Pnma."]}, "run_times": {"this_property": ["r²SCAN DFPT Γ-point phonons, permittivity and Born charges with their ground state (60 atoms, 16 k-points, further k-points of its own for the field's response): 2.9 min on 16 vCPUs (Intel Xeon)."]}}